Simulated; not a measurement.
{"formula": "CrRhSe4", "space_group": "C2/m", "property": "magnetic ground state among collinear orders", "method": {"name": "r²SCAN+rVV10", "program": "dft", "known_error": "On metals of V to Ni other than oxides and halides in our tests, it told rightly whether a magnet has a net moment or is an antiferromagnet in 82 of 96, made strong magnets' net moments 14% too large on average, and gave moments to 13 of 22 that have no magnetic order. Its competing phases and elements may have used any of our builds. Put on one zero, their energies agreed within 0.13 meV per atom in nine of ten, but about one magnetic run in fifty ended in another state."}, "notes": ["The moments are spins alone, and a site's is that within a sphere whose radius is about 0.4 of its atom's shortest bond.", "A label such as Se1 counts that element's sites, in the structure's order.", "Plain r²SCAN's moments in the antiferromagnetic metals that we tested were about right where the measured ones are large, but 1 to 2 μB too high where those are about 2 μB or less. Plain r²SCAN also gives moments, small or large, to many metals that have no magnetic order.", "Without a U, r²SCAN+rVV10 can turn an insulating sulfide or selenide with moments into a metal, as r²SCAN did GaV₄S₈ in our tests, though most such metals had no gap in HSE06 either."], "caution": "Some of these results are doubtful; see the notes after them.", "values": {"magnetic_order": "antiferromagnetic", "kind_of_order_is_decided_in_this_method": true, "net_moment_μB_per_formula_unit": 0.0, "site_moments_μB": {"Cr": [2.71, -2.71], "Rh": [0.06, -0.06], "Se1": [0.06, -0.06], "Se2": [0.12, -0.12]}, "list_of_orders": [{"order": "the ground state's order (spins opposed in none of the Cr–Cr pairs at 3.61 Å, none at 6.05 Å and all at 6.47 Å)", "energy_meV_per_magnetic_atom": -1.9}, {"order": "parallel spins", "energy_meV_per_magnetic_atom": 0}, {"order": "spins opposed in none of the Cr–Cr pairs at 3.61 Å, none at 6.05 Å and half at 6.47 Å", "energy_meV_per_magnetic_atom": 1.8}, {"order": "spins opposed in none of the Cr–Cr pairs at 3.61 Å, half at 6.05 Å and all at 6.47 Å", "energy_meV_per_magnetic_atom": 12.1}, {"order": "spins opposed in all of the Cr–Cr pairs at 3.61 Å, all at 6.05 Å and half at 6.47 Å", "energy_meV_per_magnetic_atom": 32}]}, "structure": {"cell": {"a": 12.348, "b": 3.616, "c": 6.087, "beta": 118.94}, "sites": [["Cr", "2a", 0, 0, 0], ["Rh", "2d", 0, 0.5, 0.5], ["Se", "4i", 0.129, 0, 0.4663], ["Se", "4i", 0.3708, 0, 0.0349]], "relaxed_in": "r²SCAN+rVV10", "starting_structure": "a calculated one from the Alexandria database"}, "ground_state": {"method": "r²SCAN+rVV10", "program": "dft", "energy_above_hull_meV_per_atom": 102}, "notes_on_the_results": {"notes": ["By their coarse meshes of k-points, the list's energies can be several meV off.", "Spins are parallel out to 6.09 Å, and opposed in all of the Cr–Cr pairs at 6.43 Å and in all at 6.49 Å. The spins form alternating (100) layers, 5.4 Å apart.", "This is the lowest state found from ten collinear starts. The list's distances and energies, per Cr, are from rougher runs with fewer k-points, on the structure relaxed from parallel spins. With the two compared states relaxed and with the full k-points, this state lies 4.1 meV per Cr below parallel spins. The list leaves out further states, from +17.8 up."]}}